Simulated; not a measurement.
{"formula": "Hf6AgAs2", "space_group": "P-62m", "property": "optical response and colour of a metal", "method": {"name": "r²SCAN", "program": "dft", "known_error": "In our tests on 21 metals, its reflectance near 633 nm missed the measured one by 4 percentage points in the median, but by 19 to 28 in copper, TiN and AuAl₂, and in an earlier test by 38 in VN."}, "notes": ["The spectrum is that of independent particles, without local fields or spin–orbit coupling. The free electrons' damping isn't calculated, but taken as 0.1 eV. The transitions between bands are smeared by 0.1 eV, and their lifetimes, which would smooth peaks and dips, are left out.", "A reflectance is a flat surface's at normal incidence, and the colour is that of its mirror reflection in daylight. They and ε are means over polarisations. The film is free-standing and has that mean ε, and the sunlight is AM1.5G. The sphere is far smaller than the wavelength, and a value for a range is a mean over photon energy.", "The lowest plasmon is taken as the first energy at which ε₁ rises through zero with an ε₂ under 2, or under 5 if that zero is sharp. The strongest peak of energy loss can lie far higher. Over 8 eV ε₁ often grazes zero, so the plasmon can be many eV wide, and another zero could have counted. Its energy hasn't been tested against measurement."], "structure": {"cell": {"a": 7.465, "c": 3.668}, "sites": [["Hf", "3f", 0.4109, 0, 0], ["Hf", "3g", 0.7371, 0, 0.5], ["Ag", "1a", 0, 0, 0], ["As", "2d", "1/3", "2/3", 0.5]], "relaxed_in": "r²SCAN", "starting_structure": "a guess, made by putting other elements into a known structure and scaling its cell"}, "values": {"unscreened_plasma_energy_of_free_electrons_eV": 3.35, "least_unscreened_plasma_energy_over_polarisations_eV": 2.15, "polarisation_of_plasmon_and_onset": "along c", "lowest_plasmon_eV": 18.01, "interband_onset_eV": null, "reflectance_percent": {"450 nm": 49, "550 nm": 54, "633 nm": 55, "650 nm": 55}, "permittivity_at_633_nm": {"ε1": 1.8, "ε2": 22}, "interband_ε2": {"0.5 eV": 36, "0.75 eV": 22, "1 eV": 21, "1.25 eV": 27, "1.5 eV": 29, "2 eV": 21, "3 eV": 14, "5 eV": 12}, "colour_CIELAB": {"L*": 78, "a*": -1, "b*": 3, "C*": 4}, "sunlight_absorbed_by_an_opaque_piece_percent": 45, "daylight_through_a_10_nm_film_percent": 22, "width_of_hyperbolic_range_eV": 0.0, "absorption_of_a_small_sphere_in_water_um2_per_um3": {"400 to 700 nm": 14, "700 to 1350 nm": 4.3}, "mean_interband_ε2_from_800_to_2500_nm": 25}, "ground_state": {"method": "r²SCAN", "program": "dft", "energy_above_hull_meV_per_atom": 134, "magnetic_order": "none"}, "notes_on_the_results": {"notes": ["The free electrons' plasma energy is 3.35 eV (2.2 across c and 4.9 along c). The plasmon is given for light polarised along c, where the crystal conducts best. That polarisation's ε₁ first rises through zero at 0.99 eV, but with an ε₂ of 19 that is too damped to count as a plasmon. The lowest zero that is sharp, or has little loss, is the plasmon at 18.01 eV.", "Up to 8 eV, the mean ε₂ of the transitions between bands has a local peak of 29 at 1.5 eV. For light polarised along c, the ε₂ of the transitions between bands is already over 1 at 0.3 eV, the lowest energy that is looked at, so no onset is given. A clear window, in which it stays under 1 just above the plasmon, is looked for only where the plasmon lies under 5 eV.", "At 633 nm, by axis, ε is 5.9 + 22i across c and −6.3 + 21i along c. Depending on the polarisation, it reflects 52% across c and 61% along c, a contrast of 9 points.", "The absorption of a small sphere of it in water has no strong, clear peak between 0.5 and 5 eV, but rises to 41 μm² per μm³ by 5 eV. The sphere's plasmon needs ε₁ near −3.5 and a small ε₂.", "From 1.71 eV to 2.72 eV, ε₁ is negative for one polarisation and positive for another, and that is the widest of several such stretches. But to count as hyperbolic it has to be larger in size than ε₂ in both, and no such range is 0.05 eV wide. Within that stretch it comes nearest at 1.89 eV, where ε is 6.3 + 23i across c and −7.0 + 25i along c."]}, "run_times": {"this_property": ["r²SCAN single point with independent-particle optics (9 atoms, 432 k-points, 186 bands, k·p interpolation between the k-points): 4.2 min on 4 vCPUs (Intel Xeon)."]}}